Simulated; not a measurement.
{"material": "amorphous B₀.₉Hf₀.₁O₁.₅₅ on Si", "family": "amorphous insulators on silicon, germanium and other cubic channels", "design": {"channel": "Si", "host": "B", "guest": "Hf", "share": 0.1, "nitrogen": 0}, "what": "one periodic stack of amorphous B₀.₉Hf₀.₁O₁.₅₅ and Si(001), with two interfaces", "formula": "Hf5B50O101Si88", "method": "A stack is periodic, with two abrupt interfaces on Si(001), and has no native oxide, interlayer, hydrogen or fixed charge. The insulator has just enough extra anions to take the electrons of the faces' cut bonds. The insulator was melted and quenched between the faces by the learned potential PET-MAD, with every mass set to 25 u, under restraints that keep the channel whole, its back bonds free of anions, the anions apart and the film unpolarised. Then r²SCAN relaxed it for up to about eight steps at one k-point, with the channel's inner planes held, and lined up the two sides by the potentials at their atoms. The insulator's edges are medians over 6 cells of the glass alone, which PET-MAD quenched and r²SCAN relaxed. They are from PBE0 with 1/ε∞ of exact exchange, in one snapshot of PET-MAD's zero-point and 300 K vibrations. The channel's edges are HSE06's at r²SCAN's lattice, with the valence edge raised as spin–orbit coupling raises r²SCAN's. The code is our DFT code, but for the channel's lattice and spin–orbit shift and the glass's ε∞, which are VASP's.", "check_against_measurements": {"summary": "This method failed its check, against internal photoemission from one group on 12 channels and photoemission from seven groups on silicon. Between channels, a change in the insulator's conduction edge over the channel's valence edge was 0.68 eV off (root mean square), where 0.5 was allowed and predicting no change gives 0.70. A change of insulator was 0.69 eV off for electrons, against 0.64, and 0.87 for holes, against 0.92. Without silica, both were about twice as far off as predicting no change. Against internal photoemission, the conduction edges of insulators other than silica lay 0.5 eV too low on silicon, on average, and 0.5 eV too high on germanium. Barriers for holes were 0.7 eV too high on average, and Al₂O₃'s and HfO₂'s on silicon 0.9 to 2.3 eV too high. Nine of the alloy channels weren't compared, SiGe among them. The channel's gap, which the barrier for electrons subtracts, is unchecked, as are the density, the permittivity and the bonds.", "properties": {}}, "caveats": ["The potential feels no long-range field, and it sets where the ions near the interface end up, and so the interface's dipole. Melting eight pairs again in r²SCAN moved their mean barriers by up to 0.7 eV, and the standard errors leave that out.", "A stack has a gap if r²SCAN gives it over 0.3 eV at its one k-point. The others are averaged in, and the mean is unsound if they are the majority.", "By our own rule, a cell is partly crystallised if its cations' strongest Bragg peak is over half a perfect crystal's. Glassy ones have 0.15 to 0.4 of it, and some lie between.", "The hybrid's gaps of these glasses can miss those of real films by about 2 eV either way. Silica's is 9.9 eV against a measured 8.9 (Afanas'ev and Stesmans, 2000)."], "this_stack": {"electron_barrier_ev": 2.693, "hole_barrier_ev": 5.659, "r2scan_gap_at_one_k_point_ev": 1.181}, "mean_of_all_stacks": {"electron_barrier_ev": 2.828, "hole_barrier_ev": 5.524, "percent_with_a_gap": 100.0}, "partly_crystallised": false, "strongest_bragg_peak_of_the_cations": 0.17, "mean_atom_of_the_channel_faces": {"bonds_to_insulator_anions": 2.062, "bonds_to_insulator_cations": 0.0, "bonds_along_the_face": 0.0, "share_with_under_four_bonds": 0.0}, "largest_force_left_ev_angstrom": 0.114, "quench_ps": 13.8, "structure_from_learned_potential": {"lattice_angstrom": [[10.88, 0.0, 0.0], [0.0, 10.88, 0.0], [0.0, 0.0, 32.512]], "sites_fractional": [["Si", 0.0107, 0.0143, 0.4167], ["Si", 0.2361, 0.1982, 0.4227], ["Si", 0.9891, 0.4786, 0.4093], ["Si", 0.2621, 0.7717, 0.4173], ["Si", 0.4709, 0.9756, 0.4172], ["Si", 0.7856, 0.2751, 0.4215], ["Si", 0.5114, 0.5275, 0.418], ["Si", 0.7276, 0.7184, 0.4154], ["Si", 0.1362, 0.3571, 0.3782], ["Si", 0.3691, 0.1122, 0.3735], ["Si", 0.119, 0.8731, 0.3755], ["Si", 0.371, 0.6289, 0.3756], ["Si", 0.6215, 0.3702, 0.382], ["Si", 0.875, 0.1292, 0.3761], ["Si", 0.6221, 0.8715, 0.3777], ["Si", 0.8689, 0.6169, 0.3724], ["Si", 0.0027, 0.2486, 0.3342], ["Si", 0.2433, 0.9939, 0.3325], ["Si", 0.996, 0.7474, 0.3342], ["Si", 0.2492, 0.4954, 0.3359], ["Si", 0.4983, 0.248, 0.3369], ["Si", 0.7479, 0.9994, 0.3361], ["Si", 0.4989, 0.7507, 0.3341], ["Si", 0.7405, 0.4908, 0.3342], ["Si", 0.125, 0.125, 0.2928], ["Si", 0.375, 0.375, 0.2928], ["Si", 0.125, 0.625, 0.2928], ["Si", 0.375, 0.875, 0.2928], ["Si", 0.625, 0.125, 0.2928], ["Si", 0.875, 0.375, 0.2928], ["Si", 0.625, 0.625, 0.2928], ["Si", 0.875, 0.875, 0.2928], ["Si", 0.0, 0.0, 0.251], ["Si", 0.25, 0.25, 0.251], ["Si", 0.0, 0.5, 0.251], ["Si", 0.25, 0.75, 0.251], ["Si", 0.5, 0.0, 0.251], ["Si", 0.75, 0.25, 0.251], ["Si", 0.5, 0.5, 0.251], ["Si", 0.75, 0.75, 0.251], ["Si", 0.125, 0.375, 0.2091], ["Si", 0.375, 0.125, 0.2091], ["Si", 0.125, 0.875, 0.2091], ["Si", 0.375, 0.625, 0.2091], ["Si", 0.625, 0.375, 0.2091], ["Si", 0.875, 0.125, 0.2091], ["Si", 0.625, 0.875, 0.2091], ["Si", 0.875, 0.625, 0.2091], ["Si", 0.0, 0.25, 0.1673], ["Si", 0.25, 0.0, 0.1673], ["Si", 0.0, 0.75, 0.1673], ["Si", 0.25, 0.5, 0.1673], ["Si", 0.5, 0.25, 0.1673], ["Si", 0.75, 0.0, 0.1673], ["Si", 0.5, 0.75, 0.1673], ["Si", 0.75, 0.5, 0.1673], ["Si", 0.125, 0.125, 0.1255], ["Si", 0.375, 0.375, 0.1255], ["Si", 0.125, 0.625, 0.1255], ["Si", 0.375, 0.875, 0.1255], ["Si", 0.625, 0.125, 0.1255], ["Si", 0.875, 0.375, 0.1255], ["Si", 0.625, 0.625, 0.1255], ["Si", 0.875, 0.875, 0.1255], ["Si", 0.9974, 0.0035, 0.0848], ["Si", 0.2511, 0.2483, 0.0844], ["Si", 0.0016, 0.5005, 0.0822], ["Si", 0.2557, 0.7394, 0.0866], ["Si", 0.504, 0.9964, 0.0836], ["Si", 0.7532, 0.2496, 0.0816], ["Si", 0.5029, 0.4979, 0.0802], ["Si", 0.7523, 0.7428, 0.0815], ["Si", 0.1267, 0.3687, 0.0423], ["Si", 0.377, 0.1257, 0.0436], ["Si", 0.1285, 0.8698, 0.0519], ["Si", 0.363, 0.6162, 0.0394], ["Si", 0.6373, 0.3789, 0.0367], ["Si", 0.8812, 0.1229, 0.0388], ["Si", 0.6231, 0.8646, 0.04], ["Si", 0.8724, 0.6137, 0.0375], ["Si", 0.9914, 0.2688, 0.9975], ["Si", 0.2607, 0.9773, 0.0098], ["Si", 0.0058, 0.7572, 0.0081], ["Si", 0.2539, 0.4689, 0.9947], ["Si", 0.5256, 0.2243, 0.0027], ["Si", 0.7316, 0.013, 0.0009], ["Si", 0.4585, 0.7714, 0.0023], ["Si", 0.7722, 0.4792, 0.9857], ["O", 0.2828, 0.5149, 0.831], ["Hf", 0.7479, 0.1567, 0.5228], ["O", 0.1353, 0.4361, 0.5591], ["O", 0.7288, 0.3811, 0.8664], ["B", 0.6413, 0.8886, 0.6459], ["B", 0.0701, 0.4631, 0.6589], ["B", 0.2146, 0.873, 0.7459], ["O", 0.1679, 0.9142, 0.7098], ["B", 0.7709, 0.3543, 0.9049], ["Hf", 0.4185, 0.1175, 0.5078], ["O", 0.7669, 0.4956, 0.5965], ["O", 0.0995, 0.6864, 0.9755], ["O", 0.1385, 0.8185, 0.7744], ["O", 0.5026, 0.2428, 0.9522], ["O", 0.8823, 0.6778, 0.6117], ["O", 0.6389, 0.7145, 0.833], ["O", 0.3957, 0.6812, 0.8607], ["O", 0.6822, 0.535, 0.7994], ["O", 0.0688, 0.2178, 0.957], ["Hf", 0.5068, 0.8203, 0.873], ["O", 0.6192, 0.3253, 0.7907], ["O", 0.3204, 0.213, 0.4626], ["B", 0.5426, 0.597, 0.7332], ["B", 0.6014, 0.6556, 0.9486], ["O", 0.3905, 0.4089, 0.6275], ["Hf", 0.7227, 0.5636, 0.8668], ["B", 0.4505, 0.8411, 0.5298], ["O", 0.5098, 0.9299, 0.8267], ["O", 0.2609, 0.2446, 0.6481], ["B", 0.272, 0.0128, 0.8987], ["O", 0.2776, 0.1754, 0.5421], ["O", 0.3083, 0.0495, 0.676], ["B", 0.936, 0.0676, 0.7927], ["O", 0.8154, 0.2421, 0.9139], ["O", 0.1745, 0.4685, 0.9518], ["O", 0.8378, 0.2921, 0.7144], ["O", 0.9559, 0.7672, 0.811], ["O", 0.5072, 0.631, 0.6954], ["O", 0.9339, 0.9531, 0.4553], ["B", 0.6295, 0.6551, 0.7971], ["O", 0.0731, 0.2509, 0.5258], ["B", 0.3434, 0.1508, 0.6535], ["O", 0.1031, 0.059, 0.5585], ["B", 0.3899, 0.6435, 0.575], ["O", 0.6235, 0.6206, 0.4324], ["O", 0.1722, 0.6437, 0.9084], ["O", 0.0352, 0.6544, 0.5041], ["O", 0.193, 0.7315, 0.4603], ["O", 0.9684, 0.9333, 0.5963], ["O", 0.3838, 0.9429, 0.5239], ["O", 0.0832, 0.8328, 0.9211], ["B", 0.5405, 0.0075, 0.7963], ["O", 0.8909, 0.3744, 0.9869], ["O", 0.0416, 0.7882, 0.6456], ["B", 0.6378, 0.9343, 0.5131], ["O", 0.7349, 0.9742, 0.8806], ["O", 0.4791, 0.5976, 0.6007], ["O", 0.7629, 0.4564, 0.9311], ["B", 0.2801, 0.3671, 0.6415], ["O", 0.6079, 0.7671, 0.6507], ["O", 0.0818, 0.5903, 0.822], ["O", 0.2772, 0.5864, 0.5748], ["O", 0.8982, 0.162, 0.7678], ["O", 0.5714, 0.8306, 0.5137], ["O", 0.3414, 0.9271, 0.8888], ["B", 0.7148, 0.4676, 0.6382], ["B", 0.5688, 0.2369, 0.8151], ["O", 0.7636, 0.2151, 0.4661], ["O", 0.7495, 0.9273, 0.6628], ["B", 0.4668, 0.3713, 0.8675], ["O", 0.6698, 0.6016, 0.9781], ["O", 0.0193, 0.577, 0.6564], ["O", 0.4734, 0.8487, 0.7004], ["B", 0.9851, 0.0257, 0.5677], ["B", 0.6176, 0.4409, 0.778], ["O", 0.3578, 0.878, 0.9899], ["O", 0.945, 0.8658, 0.9773], ["O", 0.1178, 0.1075, 0.434], ["B", 0.1199, 0.7204, 0.9358], ["O", 0.6289, 0.4502, 0.5423], ["B", 0.7265, 0.4078, 0.5635], ["B", 0.0236, 0.8476, 0.7872], ["B", 0.8788, 0.3686, 0.6848], ["Hf", 0.87, 0.0898, 0.8888], ["O", 0.4624, 0.1627, 0.6406], ["O", 0.6321, 0.6701, 0.9078], ["O", 0.9989, 0.3666, 0.6727], ["O", 0.5601, 0.2505, 0.5208], ["O", 0.201, 0.1036, 0.9081], ["O", 0.8633, 0.601, 0.5434], ["B", 0.4245, 0.3362, 0.9438], ["O", 0.6059, 0.0381, 0.5345], ["O", 0.1336, 0.4551, 0.8792], ["O", 0.7944, 0.4512, 0.6685], ["B", 0.8423, 0.5976, 0.5841], ["B", 0.5274, 0.7507, 0.6822], ["O", 0.425, 0.4176, 0.5259], ["O", 0.9728, 0.9584, 0.7766], ["O", 0.1675, 0.0269, 0.9749], ["B", 0.445, 0.8994, 0.7378], ["B", 0.0442, 0.9031, 0.628], ["O", 0.3354, 0.8792, 0.7567], ["O", 0.7505, 0.9533, 0.4929], ["B", 0.0628, 0.3721, 0.5311], ["O", 0.5694, 0.9124, 0.923], ["O", 0.49, 0.4858, 0.8494], ["B", 0.3691, 0.4766, 0.4941], ["O", 0.3726, 0.3874, 0.9785], ["B", 0.755, 0.0473, 0.6761], ["O", 0.9991, 0.0261, 0.9293], ["B", 0.1549, 0.163, 0.5426], ["B", 0.1613, 0.5177, 0.9141], ["B", 0.96, 0.5648, 0.5188], ["O", 0.5137, 0.0494, 0.4571], ["O", 0.5546, 0.476, 0.7437], ["O", 0.5944, 0.4534, 0.6392], ["O", 0.4075, 0.3801, 0.905], ["O", 0.8032, 0.7761, 0.4546], ["B", 0.9835, 0.6819, 0.6379], ["O", 0.938, 0.0904, 0.8343], ["B", 0.1048, 0.6463, 0.4685], ["B", 0.2014, 0.9831, 0.6764], ["O", 0.8462, 0.0763, 0.7028], ["B", 0.0089, 0.9058, 0.9441], ["O", 0.1268, 0.9866, 0.6428], ["O", 0.57, 0.6877, 0.7623], ["O", 0.4269, 0.4908, 0.4575], ["O", 0.8853, 0.0749, 0.5493], ["B", 0.54, 0.3702, 0.5283], ["O", 0.2549, 0.5197, 0.504], ["O", 0.8898, 0.6149, 0.8571], ["O", 0.7792, 0.3004, 0.5619], ["B", 0.1626, 0.5222, 0.8437], ["O", 0.758, 0.9964, 0.9507], ["O", 0.5922, 0.12, 0.8044], ["O", 0.5294, 0.9758, 0.7555], ["O", 0.4078, 0.7405, 0.5504], ["B", 0.5612, 0.0874, 0.6444], ["O", 0.6229, 0.1131, 0.001], ["O", 0.369, 0.8697, 0.4305], ["B", 0.6808, 0.9595, 0.9188], ["B", 0.9774, 0.6571, 0.8303], ["O", 0.4896, 0.7073, 0.9578], ["O", 0.8852, 0.3864, 0.4289], ["B", 0.2241, 0.5153, 0.5463], ["O", 0.9741, 0.441, 0.5115], ["O", 0.6653, 0.1299, 0.6643], ["B", 0.8629, 0.1754, 0.728], ["B", 0.1157, 0.1039, 0.9448], ["O", 0.073, 0.5619, 0.4398], ["O", 0.5596, 0.9698, 0.6289], ["B", 0.8304, 0.8922, 0.4671], ["B", 0.3865, 0.5661, 0.8476], ["O", 0.1906, 0.4508, 0.6499], ["B", 0.4822, 0.49, 0.6225], ["O", 0.4968, 0.2634, 0.8495]]}, "structure_after_r2scan": {"lattice_angstrom": [[10.88, 0.0, 0.0], [0.0, 10.88, 0.0], [0.0, 0.0, 32.512]], "sites_fractional": [["Si", 0.0143, 0.0198, 0.4165], ["Si", 0.2369, 0.2046, 0.4217], ["Si", 0.9903, 0.4837, 0.4099], ["Si", 0.2689, 0.7771, 0.4164], ["Si", 0.4742, 0.981, 0.4175], ["Si", 0.7888, 0.2812, 0.4207], ["Si", 0.5149, 0.5316, 0.4168], ["Si", 0.7279, 0.7236, 0.4159], ["Si", 0.1372, 0.3626, 0.3789], ["Si", 0.3707, 0.116, 0.374], ["Si", 0.1215, 0.8765, 0.376], ["Si", 0.3744, 0.6325, 0.375], ["Si", 0.6237, 0.3731, 0.382], ["Si", 0.8771, 0.1329, 0.3763], ["Si", 0.6242, 0.8758, 0.3782], ["Si", 0.8704, 0.6219, 0.3733], ["Si", 0.0053, 0.2516, 0.3342], ["Si", 0.2459, 0.9964, 0.3326], ["Si", 0.9983, 0.7499, 0.3343], ["Si", 0.2508, 0.4978, 0.3357], ["Si", 0.5001, 0.2498, 0.3365], ["Si", 0.7505, 0.0017, 0.336], ["Si", 0.5018, 0.754, 0.3337], ["Si", 0.7434, 0.494, 0.3344], ["Si", 0.125, 0.125, 0.2928], ["Si", 0.375, 0.375, 0.2928], ["Si", 0.125, 0.625, 0.2928], ["Si", 0.375, 0.875, 0.2928], ["Si", 0.625, 0.125, 0.2928], ["Si", 0.875, 0.375, 0.2928], ["Si", 0.625, 0.625, 0.2928], ["Si", 0.875, 0.875, 0.2928], ["Si", 0.0, 0.0, 0.251], ["Si", 0.25, 0.25, 0.251], ["Si", 0.0, 0.5, 0.251], ["Si", 0.25, 0.75, 0.251], ["Si", 0.5, 0.0, 0.251], ["Si", 0.75, 0.25, 0.251], ["Si", 0.5, 0.5, 0.251], ["Si", 0.75, 0.75, 0.251], ["Si", 0.125, 0.375, 0.2091], ["Si", 0.375, 0.125, 0.2091], ["Si", 0.125, 0.875, 0.2091], ["Si", 0.375, 0.625, 0.2091], ["Si", 0.625, 0.375, 0.2091], ["Si", 0.875, 0.125, 0.2091], ["Si", 0.625, 0.875, 0.2091], ["Si", 0.875, 0.625, 0.2091], ["Si", 0.0, 0.25, 0.1673], ["Si", 0.25, 0.0, 0.1673], ["Si", 0.0, 0.75, 0.1673], ["Si", 0.25, 0.5, 0.1673], ["Si", 0.5, 0.25, 0.1673], ["Si", 0.75, 0.0, 0.1673], ["Si", 0.5, 0.75, 0.1673], ["Si", 0.75, 0.5, 0.1673], ["Si", 0.125, 0.125, 0.1255], ["Si", 0.375, 0.375, 0.1255], ["Si", 0.125, 0.625, 0.1255], ["Si", 0.375, 0.875, 0.1255], ["Si", 0.625, 0.125, 0.1255], ["Si", 0.875, 0.375, 0.1255], ["Si", 0.625, 0.625, 0.1255], ["Si", 0.875, 0.875, 0.1255], ["Si", 0.9959, 0.0056, 0.0854], ["Si", 0.2501, 0.2489, 0.0846], ["Si", 0.0012, 0.4985, 0.0821], ["Si", 0.2513, 0.7445, 0.0862], ["Si", 0.5043, 0.9972, 0.0844], ["Si", 0.7495, 0.254, 0.0822], ["Si", 0.5004, 0.501, 0.0803], ["Si", 0.7513, 0.7445, 0.0815], ["Si", 0.1226, 0.3635, 0.0412], ["Si", 0.3797, 0.1276, 0.045], ["Si", 0.1244, 0.8756, 0.0504], ["Si", 0.3606, 0.6218, 0.0396], ["Si", 0.6328, 0.3819, 0.0365], ["Si", 0.8791, 0.1284, 0.0409], ["Si", 0.62, 0.8663, 0.0401], ["Si", 0.8732, 0.6156, 0.0376], ["Si", 0.9794, 0.27, 0.9959], ["Si", 0.2601, 0.9865, 0.0108], ["Si", 0.0127, 0.7501, 0.0074], ["Si", 0.2504, 0.4733, 0.9976], ["Si", 0.5242, 0.2259, 0.0028], ["Si", 0.7302, 0.0197, 0.0051], ["Si", 0.4532, 0.7795, 0.002], ["Si", 0.7668, 0.488, 0.9876], ["O", 0.2937, 0.5447, 0.8382], ["Hf", 0.7582, 0.1732, 0.5233], ["O", 0.1406, 0.4659, 0.563], ["O", 0.7343, 0.3976, 0.8666], ["B", 0.6432, 0.9435, 0.6573], ["B", 0.0913, 0.5207, 0.6688], ["B", 0.2071, 0.9297, 0.7547], ["O", 0.1548, 0.9733, 0.7195], ["B", 0.7599, 0.3683, 0.9066], ["Hf", 0.429, 0.1423, 0.5063], ["O", 0.8007, 0.5057, 0.602], ["O", 0.1224, 0.6746, 0.9811], ["O", 0.1366, 0.8699, 0.7833], ["O", 0.4925, 0.2505, 0.9528], ["O", 0.8864, 0.6993, 0.6218], ["O", 0.6583, 0.7398, 0.8358], ["O", 0.4125, 0.7176, 0.8605], ["O", 0.6866, 0.5607, 0.8007], ["O", 0.027, 0.2051, 0.95], ["Hf", 0.5297, 0.8488, 0.8757], ["O", 0.6121, 0.3565, 0.79], ["O", 0.3206, 0.2227, 0.4625], ["B", 0.5454, 0.6371, 0.7364], ["B", 0.6023, 0.6701, 0.9499], ["O", 0.4132, 0.459, 0.6394], ["Hf", 0.73, 0.5811, 0.8701], ["B", 0.4511, 0.8691, 0.532], ["O", 0.5371, 0.9549, 0.828], ["O", 0.2674, 0.3058, 0.6577], ["B", 0.2883, 0.0391, 0.8999], ["O", 0.2951, 0.2088, 0.5438], ["O", 0.2956, 0.1068, 0.6857], ["B", 0.9359, 0.1131, 0.8071], ["O", 0.7809, 0.2535, 0.9196], ["O", 0.1689, 0.4535, 0.9538], ["O", 0.8732, 0.3381, 0.7253], ["O", 0.9597, 0.805, 0.8208], ["O", 0.5046, 0.6753, 0.6996], ["O", 0.9359, 0.9587, 0.455], ["B", 0.6427, 0.6844, 0.7997], ["O", 0.0889, 0.28, 0.528], ["B", 0.342, 0.2074, 0.6656], ["O", 0.12, 0.0954, 0.5642], ["B", 0.4028, 0.6705, 0.5769], ["O", 0.6245, 0.6252, 0.4335], ["O", 0.2304, 0.6353, 0.9196], ["O", 0.0459, 0.6697, 0.5052], ["O", 0.2015, 0.7306, 0.459], ["O", 0.9745, 0.9765, 0.6003], ["O", 0.3868, 0.9722, 0.5258], ["O", 0.1411, 0.8286, 0.9291], ["B", 0.5555, 0.0403, 0.7994], ["O", 0.8852, 0.3808, 0.9856], ["O", 0.0268, 0.8408, 0.6545], ["B", 0.6414, 0.9535, 0.5137], ["O", 0.7541, 0.9861, 0.8863], ["O", 0.4956, 0.638, 0.604], ["O", 0.7585, 0.4737, 0.9317], ["B", 0.2977, 0.4264, 0.6508], ["O", 0.6082, 0.8225, 0.6599], ["O", 0.0992, 0.6386, 0.8293], ["O", 0.3005, 0.5976, 0.5761], ["O", 0.9062, 0.2102, 0.7817], ["O", 0.5705, 0.8524, 0.516], ["O", 0.3667, 0.963, 0.8891], ["B", 0.7403, 0.4973, 0.6433], ["B", 0.573, 0.2695, 0.8171], ["O", 0.7663, 0.2242, 0.4664], ["O", 0.7508, 0.9787, 0.6757], ["B", 0.4699, 0.3997, 0.8706], ["O", 0.6621, 0.6098, 0.9798], ["O", 0.0368, 0.633, 0.6687], ["O", 0.4518, 0.8863, 0.7064], ["B", 0.0001, 0.0599, 0.5689], ["B", 0.6153, 0.4737, 0.7791], ["O", 0.3518, 0.8854, 0.9886], ["O", 0.9563, 0.8371, 0.9689], ["O", 0.1207, 0.1126, 0.4346], ["B", 0.1684, 0.714, 0.9443], ["O", 0.6608, 0.4686, 0.5476], ["B", 0.7519, 0.4171, 0.5693], ["B", 0.0221, 0.892, 0.7983], ["B", 0.9056, 0.4117, 0.6939], ["Hf", 0.8782, 0.1113, 0.9037], ["O", 0.4647, 0.2158, 0.6576], ["O", 0.6444, 0.6923, 0.9104], ["O", 0.0262, 0.4208, 0.6827], ["O", 0.5741, 0.279, 0.5212], ["O", 0.2065, 0.1194, 0.9098], ["O", 0.8888, 0.6391, 0.552], ["B", 0.4232, 0.3512, 0.9459], ["O", 0.6138, 0.0595, 0.5352], ["O", 0.1323, 0.4833, 0.8815], ["O", 0.8128, 0.4793, 0.6756], ["B", 0.8625, 0.6199, 0.5914], ["B", 0.5204, 0.7974, 0.6884], ["O", 0.4614, 0.4648, 0.5264], ["O", 0.9681, 0.003, 0.7905], ["O", 0.1728, 0.0625, 0.9791], ["B", 0.437, 0.947, 0.743], ["B", 0.0381, 0.9525, 0.6351], ["O", 0.3288, 0.9411, 0.7637], ["O", 0.755, 0.9664, 0.4941], ["B", 0.0691, 0.3987, 0.5354], ["O", 0.5851, 0.9294, 0.9286], ["O", 0.5013, 0.5173, 0.8556], ["B", 0.3848, 0.4918, 0.4946], ["O", 0.3764, 0.4052, 0.9804], ["B", 0.7571, 0.0965, 0.6911], ["O", 0.0234, 0.0043, 0.9267], ["B", 0.1725, 0.1954, 0.5453], ["B", 0.1787, 0.5172, 0.9187], ["B", 0.9701, 0.5893, 0.524], ["O", 0.5169, 0.0571, 0.4578], ["O", 0.5497, 0.515, 0.746], ["O", 0.6196, 0.5051, 0.6439], ["O", 0.4096, 0.4022, 0.9076], ["O", 0.7983, 0.7862, 0.4556], ["B", 0.9846, 0.7265, 0.6476], ["O", 0.9378, 0.1336, 0.8483], ["B", 0.1089, 0.6523, 0.4685], ["B", 0.1892, 0.0394, 0.6856], ["O", 0.8498, 0.1227, 0.7173], ["B", 0.0374, 0.8872, 0.9422], ["O", 0.1165, 0.0384, 0.6514], ["O", 0.5843, 0.7238, 0.7652], ["O", 0.4254, 0.492, 0.4554], ["O", 0.9063, 0.0955, 0.5449], ["B", 0.5664, 0.3998, 0.53], ["O", 0.2677, 0.5209, 0.5068], ["O", 0.8977, 0.6335, 0.8596], ["O", 0.792, 0.3044, 0.5688], ["B", 0.1725, 0.5579, 0.8496], ["O", 0.7785, 0.0034, 0.956], ["O", 0.6049, 0.1528, 0.8086], ["O", 0.531, 0.0163, 0.7582], ["O", 0.4043, 0.773, 0.5543], ["B", 0.5639, 0.1417, 0.6599], ["O", 0.6231, 0.1179, 0.9966], ["O", 0.3738, 0.8747, 0.4319], ["B", 0.6991, 0.9693, 0.9239], ["B", 0.986, 0.6908, 0.8368], ["O", 0.4888, 0.7214, 0.9567], ["O", 0.8876, 0.3921, 0.4305], ["B", 0.2393, 0.5296, 0.5485], ["O", 0.9719, 0.4633, 0.5189], ["O", 0.6663, 0.1802, 0.6814], ["B", 0.8769, 0.2224, 0.7415], ["B", 0.1134, 0.1033, 0.9442], ["O", 0.0694, 0.5634, 0.4429], ["O", 0.5634, 0.0281, 0.6413], ["B", 0.8312, 0.9016, 0.4674], ["B", 0.3989, 0.5994, 0.8523], ["O", 0.2113, 0.5153, 0.6575], ["B", 0.5038, 0.5372, 0.6288], ["O", 0.4965, 0.2949, 0.8501]]}, "definitions": "The barrier for holes is the channel's valence edge less the insulator's, and that for electrons is the insulator's conduction edge less the channel's. By our own rule, the glass's valence edge passes over one filled level for every 20 anions, which in oxides usually puts it 0.2 to 0.7 eV under the highest, and with nitrogen can put it further. Its conduction edge passes over up to as many empty levels that are spread over fewer than ten atoms.", "run_times": ["r²SCAN and HSE06 on the channel's crystal in our DFT code (8 atoms): 26 s on 16 vCPUs (Intel Xeon).", "melt, quench and vibrations of the glass with PET-MAD, 6 runs (125 atoms): 3,006 to 3,530 s each on 4 vCPUs (AMD EPYC, Intel Xeon).", "r²SCAN relaxation of the glass in our DFT code, 6 runs (125 atoms): 363 to 659 s each on 16 vCPUs (AMD EPYC).", "levels of the glass in our DFT code, once with HSE06 and twice with dielectric-dependent PBE0, 6 runs (125 atoms): 236 to 703 s each on 16 vCPUs (AMD EPYC, Intel Xeon).", "melt and quench of the insulator on the channel with PET-MAD, 10 runs (244 atoms): 592 to 1,449 s each on 16 vCPUs (AMD EPYC, Intel Xeon).", "r²SCAN relaxation of the stack in our DFT code, 10 runs (244 atoms): 160 to 281 s each on 16 vCPUs (AMD EPYC, Intel Xeon)."]}